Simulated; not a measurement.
{"formula": "Sc4Mg3Hf", "space_group": "P4/mmm", "property": "orbital make-up of the electronic states", "method": {"name": "r²SCAN, with Löwdin's projections of the states", "program": "our DFT code", "known_error": "In our tests on 61 crystals, our DFT code and VASP agreed within 0.05 eV on a centre and 1 point on a share nine times in ten, but another choice of orbitals often changes a share by 10 to 60% of itself, and typically moves a centre by 0.1 eV, or by 0.3 for an early metal's d and 0.7 for a metal's p."}, "notes": ["Our DFT code projects the states on free atoms' orbitals, made orthogonal by Löwdin's method, and our own script averages over energy, so counts and shares are approximate.", "A shell's centre is the mean energy of the middle 80% of its filled states, over all its element's atoms, and its marks are the means around their 10% and 90% points. Its count includes its share of the bonds, so a formally empty shell has one too.", "Energies are from the Fermi level, and states are counted down to −17 eV. A shell may have gaps between its marks, so its centre is a mean and needn't be a level. Weight in a distant band can pull a mark far out, and the centre too.", "Densities of states are of both spins, and are converged to about 5%, except beside narrow peaks and in dips. Those at the Fermi level are averaged over about 0.1 eV, so beside a steep edge they take in its tail.", "The rest of the states lies in shells that aren't named, such as most elements' outer s, or in no orbital, as between the atoms. Most metals' empty p shells aren't projected on, so their neighbours' counts and shares take in part of that weight.", "The d shell of Sc is wide enough to take in part of the neighbours' states, so its weight in the filled states and at the Fermi level can be too high.", "These states are calculated without spin–orbit coupling, which would split Hf 5d."], "structure": {"cell": {"a": 3.251, "c": 17.72}, "sites": [["Sc", "2g", 0, 0, 0.1251], ["Sc", "2g", 0, 0, 0.3784], ["Mg", "1c", 0.5, 0.5, 0], ["Mg", "2h", 0.5, 0.5, 0.2493], ["Hf", "1d", 0.5, 0.5, 0.5]], "relaxed_in": "r²SCAN", "starting_structure": "a calculated one from the Alexandria database"}, "values": {"filled_shells": {"Sc 3d": {"electrons_per_atom": 2.0, "centre_eV": -1.01, "lower_mark_eV": -2.5, "upper_mark_eV": -0.2}, "Hf 5d": {"electrons_per_atom": 3.2, "centre_eV": -1.16, "lower_mark_eV": -2.5, "upper_mark_eV": -0.3}}, "states_at_the_fermi_level_per_eV_per_atom": 0.81, "mean_states_per_eV_per_atom_in_ranges_from_the_fermi_level": {"−1.5 to 0 eV": 0.92, "−0.3 to 0 eV": 0.87, "0 to 0.3 eV": 1.08, "0 to 1.5 eV": 1.07}, "shares_at_the_fermi_level_percent": {"Sc 3d": 68, "Hf 5d": 13, "the rest": 18}, "states_at_the_fermi_level_per_eV_per_atom_of_its_element": {"Sc 3d": 1.11, "Hf 5d": 0.87}}, "ground_state": {"method": "r²SCAN", "program": "our DFT code", "energy_above_hull_meV_per_atom": 17, "magnetic_order": "none"}, "notes_on_the_results": {"notes": ["Within 1.5 eV of the Fermi level the density of states, per eV and atom and averaged over about 0.1 eV, is highest (1.66) at the upper end of that range. Within 1.5 eV of the Fermi level it is lowest (0.60) at the lower end of that range."]}, "run_times": {"this_property": ["Our DFT code, r²SCAN single point with density of states (8 atoms, 363 k-points, 1,600-point k-mesh for the density of states): 16 s on 16 vCPUs (AMD EPYC)."]}}